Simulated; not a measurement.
{"formula": "Ru2Ga", "space_group": "I4/mmm", "property": "optical response and colour of a metal", "method": {"name": "r²SCAN", "program": "dft", "known_error": "In our tests on 21 metals, its reflectance near 633 nm missed the measured one by 4 percentage points in the median, but by 19 to 28 in copper, TiN and AuAl₂, and in an earlier test by 38 in VN."}, "notes": ["The spectrum is that of independent particles, without local fields or spin–orbit coupling. The free electrons' damping isn't calculated, but taken as 0.1 eV. The transitions between bands are smeared by 0.1 eV, and their lifetimes, which would smooth peaks and dips, are left out.", "A reflectance is a flat surface's at normal incidence, and the colour is that of its mirror reflection in daylight. They and ε are means over polarisations. The film is free-standing and has that mean ε, and the sunlight is AM1.5G. The sphere is far smaller than the wavelength, and a value for a range is a mean over photon energy.", "The lowest plasmon is taken as the first energy at which ε₁ rises through zero with an ε₂ under 2, or under 5 if that zero is sharp. The strongest peak of energy loss can lie far higher. Over 8 eV ε₁ often grazes zero, so the plasmon can be many eV wide, and another zero could have counted. Its energy hasn't been tested against measurement."], "values": {"unscreened_plasma_energy_of_free_electrons_eV": 4.83, "least_unscreened_plasma_energy_over_polarisations_eV": 4.27, "polarisation_of_plasmon_and_onset": "across c", "lowest_plasmon_eV": 14.6, "interband_onset_eV": null, "reflectance_percent": {"450 nm": 64, "550 nm": 59, "633 nm": 58, "650 nm": 59}, "permittivity_at_633_nm": {"ε1": 8.6, "ε2": 29}, "interband_ε2": {"0.5 eV": 76, "0.75 eV": 53, "1 eV": 52, "1.25 eV": 34, "1.5 eV": 30, "2 eV": 28, "3 eV": 37, "5 eV": 8.8}, "colour_CIELAB": {"L*": 81, "a*": 1, "b*": -4, "C*": 4}, "sunlight_absorbed_by_an_opaque_piece_percent": 37, "daylight_through_a_10_nm_film_percent": 13, "width_of_hyperbolic_range_eV": 0.0, "absorption_of_a_small_sphere_in_water_um2_per_um3": {"400 to 700 nm": 6.8, "700 to 1350 nm": 3.7}, "mean_interband_ε2_from_800_to_2500_nm": 47}, "structure": {"cell": {"a": 2.755, "c": 10.896}, "sites": [["Ru", "4e", 0, 0, 0.3274], ["Ga", "2a", 0, 0, 0]], "relaxed_in": "r²SCAN", "starting_structure": "a calculated one from the Alexandria database"}, "ground_state": {"method": "r²SCAN", "program": "dft", "energy_above_hull_meV_per_atom": 65, "magnetic_order": "none"}, "notes_on_the_results": {"notes": ["The free electrons' plasma energy is 4.83 eV (5.1 across c and 4.3 along c). The plasmon is given for light polarised across c, where the crystal conducts best. That polarisation's ε₁ first rises through zero at 0.67 eV, but with an ε₂ of 68 that is too damped to count as a plasmon. The lowest zero that is sharp, or has little loss, is the plasmon at 14.60 eV.", "Up to 8 eV, the mean ε₂ of the transitions between bands has local peaks of 77 at 0.4 eV, 40 at 2.8 eV and 7.9 at 6.4 eV. For light polarised across c, the ε₂ of the transitions between bands is already over 1 at 0.3 eV, the lowest energy that is looked at, so no onset is given. A clear window, in which it stays under 1 just above the plasmon, is looked for only where the plasmon lies under 5 eV.", "At 633 nm, by axis, ε is −0.66 + 31i across c and 27 + 24i along c. Depending on the polarisation, it reflects 61% across c and 53% along c, a contrast of 8 points.", "The absorption of a small sphere of it in water has no strong, clear peak between 0.5 and 5 eV, but rises to 58 μm² per μm³ by 5 eV. The sphere's plasmon needs ε₁ near −3.5 and a small ε₂.", "From 2.69 eV to 3.02 eV, ε₁ is negative for one polarisation and positive for another, and that is the widest of several such stretches. But to count as hyperbolic it has to be larger in size than ε₂ in both, and no such range is 0.05 eV wide. Within that stretch it comes nearest at 2.84 eV, where ε is −6.9 + 35i across c and 9.9 + 49i along c."]}, "run_times": {"this_property": ["r²SCAN single point with independent-particle optics (3 atoms, 1,600 k-points, 47 bands, k·p interpolation between the k-points): 36 s on 4 vCPUs (Intel Xeon)."]}}